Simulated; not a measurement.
{"formula": "Zr2Al3C4", "space_group": "P6_3/mmc", "property": "surface energy and work function", "of": {"face": "(0 0 0 1)", "terminations": ["Al, with C at 0.69 Å beneath it as cut", "AlC, with Al at 2.01 Å beneath it as cut"]}, "method": {"name": "r²SCAN on a slab", "program": "dft", "known_error": "In our r²SCAN tests, work functions were 0.2 eV too low on average and up to 0.7 (37 faces of 16 crystals), and five elements' mean surface energies within 21% of measurement; compounds' are untested."}, "notes": ["The surface stress is rough: in our test on one face of a metal, it went from 0.8 to 1.9 N/m with the mesh and the thickness.", "The cut breaks 10.3 Al–C (2.01 Å) bonds per nm², besides 10.3 Al–C (2.69 Å) contacts, for the two new faces together.", "The slab's two sides differ, so its energy and stress are their means, and any pair of numbers is in the order of the terminations.", "The slab is bare and stoichiometric. A learned potential (PET-OMat) chose its cut and starting positions, from which r²SCAN relaxed it, with its middle held. A reconstruction may have been missed, and no other thickness was tried."], "values": {"mean_surface_energy_J_per_m2": 1.71, "work_function_eV": [2.85, 4.34], "mean_tensile_surface_stress_averaged_over_directions_N_per_m": 2.6, "outer_atoms_move_out_from_slab_middle_A": [{"Al": -0.06}, {"Al": 0.21, "C": 0.01}]}, "structure": {"cell": {"a": 3.349, "c": 22.228}, "sites": [["Zr", "4f", "1/3", "2/3", 0.5587], ["Al", "2c", "1/3", "2/3", 0.25], ["Al", "4e", 0, 0, 0.1597], ["C", "2a", 0, 0, 0], ["C", "2b", 0, 0, 0.25], ["C", "4f", "1/3", "2/3", 0.1289]], "relaxed_in": "r²SCAN", "starting_structure": "a calculated one from the Materials Project", "slab": {"atoms": 18, "thickness_A": 22.2, "surface_cell": {"a": 3.35, "b": 3.35, "gamma": 120.0}}}, "ground_state": {"method": "r²SCAN", "program": "dft", "energy_above_hull_meV_per_atom": 0, "magnetic_order": "none"}, "run_times": {"this_property": ["The learned potential PET-OMat, first guess at the structure, which DFT may not use (18 atoms): 15 s on 4 vCPUs (Intel Xeon).", "The learned potential PET-OMat, screening and relaxations of candidate slabs, 4 runs: from 49 s (at most 112 atoms, 1 face) to 4.3 min (at most 200 atoms, 8 faces) on 16 vCPUs (AMD EPYC), summing to 8.9 min.", "r²SCAN relaxation in a fixed cell (18 atoms, 121 k-points, cell with vacuum, 5 steps): 37 s on 4 vCPUs (Intel Xeon 6975P-C).", "r²SCAN single point, 2 runs (18 atoms): 25 s (289 k-points, cell with vacuum) and 29 s (867 k-points) on 4 vCPUs (Intel Xeon 6975P-C).", "r²SCAN relaxation in a fixed cell, 2 runs (72 atoms, 22 k-points, cell with vacuum): 90 s (8 steps) and 1.9 min (7 steps) on 16 vCPUs (AMD EPYC).", "r²SCAN single point, 4 runs: from 28 s (18 atoms, 1,173 k-points) to 2.5 min (72 atoms, 51 k-points, cell with vacuum) on 16 vCPUs (AMD EPYC), summing to 4.6 min.", "Together these used 4.7 vCPU-hours.", "These runs were for 3 cuts of its faces together."]}}